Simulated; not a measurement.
{"material": "amorphous Sr₀.₆La₀.₄O₁.₂ on InGaAs₂", "family": "amorphous insulators on silicon, germanium and other cubic channels", "design": {"channel": "InGaAs2", "host": "Sr", "guest": "La", "share": 0.4, "nitrogen": 0}, "what": "one periodic stack of amorphous Sr₀.₆La₀.₄O₁.₂ and InGaAs₂(001), with two interfaces", "formula": "Ga24In24La24Sr36As40O84", "method": "A stack is periodic, with two abrupt interfaces on InGaAs₂(001), and has no native oxide, interlayer, hydrogen or fixed charge. Both of the channel's faces end in Ga and In. The insulator has just enough extra anions to take the electrons of the faces' cut bonds. The channel is an unstrained, ordered cell of eight atoms, and not a random alloy. The insulator was melted and quenched between the faces by the learned potential PET-MAD, with every mass set to 25 u, under restraints that keep the channel whole, its back bonds free of anions, the anions apart and the film unpolarised. Then r²SCAN relaxed it for up to about eight steps at one k-point, with the channel's inner planes held, and lined up the two sides by the potentials at their atoms. The insulator's edges are medians over 6 cells of the glass alone, which PET-MAD quenched and r²SCAN relaxed. They are from PBE0 with 1/ε∞ of exact exchange, in one snapshot of PET-MAD's zero-point and 300 K vibrations. The channel's edges are HSE06's at r²SCAN's lattice, with the valence edge raised as spin–orbit coupling raises r²SCAN's. The code is our DFT code, but for the channel's lattice and spin–orbit shift and the glass's ε∞, which are VASP's.", "check_against_measurements": {"summary": "This method failed its check, against internal photoemission from one group on 12 channels and photoemission from seven groups on silicon. Between channels, a change in the insulator's conduction edge over the channel's valence edge was 0.68 eV off (root mean square), where 0.5 was allowed and predicting no change gives 0.70. A change of insulator was 0.69 eV off for electrons, against 0.64, and 0.87 for holes, against 0.92. Without silica, both were about twice as far off as predicting no change. Against internal photoemission, the conduction edges of insulators other than silica lay 0.5 eV too low on silicon, on average, and 0.5 eV too high on germanium. Barriers for holes were 0.7 eV too high on average, and Al₂O₃'s and HfO₂'s on silicon 0.9 to 2.3 eV too high. Nine of the alloy channels weren't compared, SiGe among them. The channel's gap, which the barrier for electrons subtracts, is unchecked, as are the density, the permittivity and the bonds.", "properties": {}}, "caveats": ["The potential feels no long-range field, and it sets where the ions near the interface end up, and so the interface's dipole. Melting eight pairs again in r²SCAN moved their mean barriers by up to 0.7 eV, and the standard errors leave that out.", "A stack has a gap if r²SCAN gives it over 0.3 eV at its one k-point. The others are averaged in, and the mean is unsound if they are the majority.", "By our own rule, a cell is partly crystallised if its cations' strongest Bragg peak is over half a perfect crystal's. Glassy ones have 0.15 to 0.4 of it, and some lie between.", "The hybrid's gaps of these glasses can miss those of real films by about 2 eV either way. Silica's is 9.9 eV against a measured 8.9 (Afanas'ev and Stesmans, 2000)."], "this_stack": {"electron_barrier_ev": 2.043, "hole_barrier_ev": 1.887, "r2scan_gap_at_one_k_point_ev": 1.569}, "mean_of_all_stacks": {"electron_barrier_ev": 2.131, "hole_barrier_ev": 1.8, "percent_with_a_gap": 100.0}, "partly_crystallised": false, "strongest_bragg_peak_of_the_cations": 0.392, "mean_atom_of_the_channel_faces": {"bonds_to_insulator_anions": 2.0, "bonds_to_insulator_cations": 0.0, "bonds_along_the_face": 0.0, "share_with_under_four_bonds": 0.0}, "largest_force_left_ev_angstrom": 0.121, "quench_ps": 13.8, "structure_from_learned_potential": {"lattice_angstrom": [[11.782, 0.0, 0.0], [0.0, 11.782, 0.0], [0.0, 0.0, 37.788]], "sites_fractional": [["Ga", 0.9756, 0.9879, 0.3923], ["In", 0.286, 0.2839, 0.3919], ["Ga", 0.0045, 0.5158, 0.3918], ["In", 0.221, 0.7163, 0.3852], ["Ga", 0.5147, 0.0238, 0.3886], ["In", 0.7211, 0.2544, 0.3942], ["Ga", 0.4866, 0.4835, 0.392], ["In", 0.7601, 0.7705, 0.3914], ["As", 0.1194, 0.379, 0.3544], ["As", 0.3847, 0.1328, 0.3507], ["As", 0.1089, 0.8781, 0.352], ["As", 0.3836, 0.6185, 0.3512], ["As", 0.6114, 0.3806, 0.3498], ["As", 0.8816, 0.1385, 0.3566], ["As", 0.6099, 0.8752, 0.3521], ["As", 0.8795, 0.629, 0.3521], ["Ga", 0.0035, 0.2519, 0.3139], ["In", 0.2492, 0.0004, 0.3126], ["Ga", 0.9974, 0.7522, 0.312], ["In", 0.2478, 0.4974, 0.3112], ["Ga", 0.5008, 0.2509, 0.3108], ["In", 0.7521, 0.0045, 0.3138], ["Ga", 0.4988, 0.7488, 0.3119], ["In", 0.7508, 0.5023, 0.3118], ["As", 0.1151, 0.125, 0.2728], ["As", 0.385, 0.375, 0.2728], ["As", 0.1151, 0.625, 0.2728], ["As", 0.385, 0.875, 0.2728], ["As", 0.6151, 0.125, 0.2728], ["As", 0.885, 0.375, 0.2728], ["As", 0.6151, 0.625, 0.2728], ["As", 0.885, 0.875, 0.2728], ["Ga", 0.0, 0.0, 0.2338], ["In", 0.25, 0.25, 0.2338], ["Ga", 0.0, 0.5, 0.2338], ["In", 0.25, 0.75, 0.2338], ["Ga", 0.5, 0.0, 0.2338], ["In", 0.75, 0.25, 0.2338], ["Ga", 0.5, 0.5, 0.2338], ["In", 0.75, 0.75, 0.2338], ["As", 0.1151, 0.375, 0.1949], ["As", 0.385, 0.125, 0.1949], ["As", 0.1151, 0.875, 0.1949], ["As", 0.385, 0.625, 0.1949], ["As", 0.6151, 0.375, 0.1949], ["As", 0.885, 0.125, 0.1949], ["As", 0.6151, 0.875, 0.1949], ["As", 0.885, 0.625, 0.1949], ["Ga", 0.0, 0.25, 0.1559], ["In", 0.25, 0.0, 0.1559], ["Ga", 0.0, 0.75, 0.1559], ["In", 0.25, 0.5, 0.1559], ["Ga", 0.5, 0.25, 0.1559], ["In", 0.75, 0.0, 0.1559], ["Ga", 0.5, 0.75, 0.1559], ["In", 0.75, 0.5, 0.1559], ["As", 0.1151, 0.125, 0.1169], ["As", 0.385, 0.375, 0.1169], ["As", 0.1151, 0.625, 0.1169], ["As", 0.385, 0.875, 0.1169], ["As", 0.6151, 0.125, 0.1169], ["As", 0.885, 0.375, 0.1169], ["As", 0.6151, 0.625, 0.1169], ["As", 0.885, 0.875, 0.1169], ["Ga", 0.0028, 0.9974, 0.0778], ["In", 0.2481, 0.2515, 0.0776], ["Ga", 0.0007, 0.5002, 0.0779], ["In", 0.2519, 0.749, 0.077], ["Ga", 0.5014, 0.9992, 0.0784], ["In", 0.7514, 0.2485, 0.0782], ["Ga", 0.5027, 0.4995, 0.0785], ["In", 0.759, 0.7426, 0.0771], ["As", 0.1116, 0.3768, 0.0377], ["As", 0.3884, 0.1294, 0.039], ["As", 0.1165, 0.8736, 0.0351], ["As", 0.3937, 0.6249, 0.0384], ["As", 0.6231, 0.3817, 0.0394], ["As", 0.8911, 0.1239, 0.0392], ["As", 0.6245, 0.8742, 0.0403], ["As", 0.8964, 0.6214, 0.0336], ["Ga", 0.9826, 0.2634, 0.9985], ["In", 0.2759, 0.9828, 0.0007], ["Ga", 0.0356, 0.7233, 0.9927], ["In", 0.2427, 0.5143, 0.0024], ["Ga", 0.5217, 0.245, 0.0026], ["In", 0.7356, 0.0219, 0.0023], ["Ga", 0.4998, 0.7647, 0.0012], ["In", 0.7801, 0.4694, 0.9972], ["O", 0.7851, 0.964, 0.9533], ["O", 0.7547, 0.691, 0.6532], ["Sr", 0.2457, 0.5621, 0.7576], ["O", 0.2858, 0.1767, 0.7617], ["O", 0.4439, 0.2986, 0.5132], ["O", 0.6892, 0.3259, 0.4434], ["La", 0.2524, 0.8218, 0.6837], ["La", 0.5323, 0.2757, 0.646], ["Sr", 0.775, 0.4926, 0.6539], ["O", 0.544, 0.7123, 0.9575], ["O", 0.5583, 0.4814, 0.6654], ["O", 0.1673, 0.9037, 0.8322], ["O", 0.9543, 0.2375, 0.4923], ["La", 0.6637, 0.0385, 0.5418], ["Sr", 0.7574, 0.7474, 0.9552], ["O", 0.2844, 0.4546, 0.9525], ["Sr", 0.7956, 0.1585, 0.6131], ["La", 0.2598, 0.7271, 0.84], ["O", 0.6265, 0.1432, 0.9835], ["La", 0.2069, 0.0081, 0.883], ["O", 0.5449, 0.9908, 0.7787], ["O", 0.437, 0.9225, 0.8872], ["La", 0.7103, 0.3186, 0.8333], ["O", 0.0529, 0.6895, 0.8383], ["O", 0.0027, 0.9941, 0.8972], ["Sr", 0.0286, 0.7878, 0.7776], ["O", 0.3667, 0.9332, 0.7213], ["O", 0.4797, 0.2828, 0.8312], ["Sr", 0.7301, 0.974, 0.4498], ["O", 0.0107, 0.4734, 0.6519], ["Sr", 0.4961, 0.197, 0.456], ["O", 0.6595, 0.1311, 0.4896], ["O", 0.596, 0.1311, 0.8964], ["Sr", 0.9985, 0.9917, 0.9608], ["Sr", 0.47, 0.7945, 0.7669], ["O", 0.628, 0.8965, 0.6591], ["La", 0.571, 0.5038, 0.7269], ["O", 0.1805, 0.1428, 0.5577], ["La", 0.7779, 0.8443, 0.6192], ["O", 0.8133, 0.2569, 0.8854], ["Sr", 0.2641, 0.2468, 0.9512], ["O", 0.6927, 0.7615, 0.443], ["Sr", 0.6727, 0.7386, 0.511], ["O", 0.1682, 0.9098, 0.4961], ["La", 0.7427, 0.9831, 0.787], ["O", 0.156, 0.9927, 0.6671], ["Sr", 0.065, 0.7919, 0.4508], ["O", 0.6851, 0.5214, 0.4999], ["O", 0.8165, 0.1746, 0.5497], ["Sr", 0.4732, 0.2614, 0.7683], ["La", 0.042, 0.4913, 0.827], ["O", 0.4801, 0.6983, 0.823], ["O", 0.5855, 0.1579, 0.5958], ["O", 0.3144, 0.086, 0.8355], ["O", 0.4672, 0.7665, 0.4997], ["O", 0.7889, 0.5052, 0.7169], ["Sr", 0.9877, 0.0317, 0.5026], ["O", 0.5752, 0.228, 0.7134], ["Sr", 0.8096, 0.5699, 0.7786], ["La", 0.5567, 0.0154, 0.7066], ["La", 0.9886, 0.292, 0.6657], ["O", 0.2537, 0.5097, 0.8318], ["La", 0.7677, 0.7798, 0.7132], ["O", 0.4095, 0.8811, 0.985], ["O", 0.3716, 0.8067, 0.6388], ["O", 0.2224, 0.6187, 0.6953], ["La", 0.2723, 0.2778, 0.8374], ["O", 0.6492, 0.8637, 0.575], ["Sr", 0.5, 0.5114, 0.9348], ["Sr", 0.3594, 0.7902, 0.9296], ["Sr", 0.03, 0.2704, 0.5534], ["O", 0.0976, 0.3017, 0.8112], ["La", 0.7578, 0.2792, 0.7315], ["La", 0.0927, 0.2219, 0.7561], ["Sr", 0.2444, 0.0062, 0.4374], ["O", 0.3623, 0.319, 0.6189], ["O", 0.687, 0.9528, 0.8458], ["O", 0.179, 0.7759, 0.899], ["La", 0.4642, 0.5082, 0.8345], ["O", 0.0327, 0.0312, 0.4361], ["O", 0.5394, 0.5699, 0.4278], ["Sr", 0.4921, 0.4776, 0.4848], ["Sr", 0.2361, 0.4492, 0.6567], ["La", 0.512, 0.0652, 0.8468], ["Sr", 0.0307, 0.2544, 0.435], ["Sr", 0.678, 0.2838, 0.9334], ["Sr", 0.282, 0.1289, 0.6936], ["O", 0.5756, 0.6998, 0.7212], ["La", 0.2607, 0.9837, 0.7814], ["O", 0.0926, 0.6273, 0.412], ["O", 0.0632, 0.1938, 0.9639], ["O", 0.7099, 0.5105, 0.9496], ["O", 0.998, 0.2144, 0.6116], ["Sr", 0.0027, 0.2755, 0.9057], ["O", 0.4543, 0.0999, 0.662], ["Sr", 0.603, 0.7799, 0.8677], ["O", 0.0293, 0.5686, 0.7678], ["O", 0.8665, 0.3328, 0.9744], ["O", 0.9002, 0.9849, 0.6317], ["O", 0.2311, 0.2063, 0.4366], ["Sr", 0.7873, 0.0475, 0.8926], ["O", 0.3735, 0.6123, 0.8925], ["O", 0.8443, 0.464, 0.8306], ["La", 0.1856, 0.5684, 0.9139], ["O", 0.4237, 0.468, 0.7657], ["O", 0.2612, 0.7984, 0.4314], ["Sr", 0.091, 0.0389, 0.6096], ["O", 0.4539, 0.986, 0.4321], ["O", 0.1646, 0.303, 0.6975], ["O", 0.7939, 0.729, 0.8935], ["O", 0.7471, 0.1819, 0.7886], ["Sr", 0.489, 0.9653, 0.6143], ["O", 0.0874, 0.0173, 0.7566], ["O", 0.0282, 0.4777, 0.893], ["O", 0.4713, 0.2883, 0.9588], ["O", 0.1557, 0.6428, 0.9753], ["Sr", 0.9685, 0.994, 0.6995], ["O", 0.7735, 0.2891, 0.6616], ["Sr", 0.0113, 0.5936, 0.703], ["La", 0.7672, 0.2928, 0.5004], ["O", 0.2677, 0.0292, 0.9471], ["O", 0.8014, 0.9233, 0.508], ["Sr", 0.5375, 0.697, 0.6562], ["O", 0.9348, 0.2015, 0.7202], ["O", 0.7506, 0.9752, 0.724], ["O", 0.4148, 0.3714, 0.4178], ["O", 0.2026, 0.2192, 0.8903], ["O", 0.6331, 0.1076, 0.4069], ["Sr", 0.4924, 0.043, 0.9421], ["La", 0.9828, 0.7968, 0.885], ["La", 0.3342, 0.8722, 0.5252], ["O", 0.9668, 0.7819, 0.9538], ["O", 0.608, 0.4662, 0.8752], ["O", 0.4335, 0.0137, 0.5477], ["O", 0.2609, 0.7622, 0.7771], ["La", 0.3759, 0.2102, 0.561], ["O", 0.8827, 0.8795, 0.4122], ["O", 0.9243, 0.4343, 0.4236], ["Sr", 0.473, 0.7691, 0.4353], ["Sr", 0.8085, 0.5215, 0.8922], ["Sr", 0.7411, 0.5301, 0.4394], ["O", 0.6636, 0.4104, 0.7756], ["O", 0.8079, 0.7831, 0.7747], ["O", 0.9664, 0.7906, 0.7107]]}, "structure_after_r2scan": {"lattice_angstrom": [[11.782, 0.0, 0.0], [0.0, 11.782, 0.0], [0.0, 0.0, 37.788]], "sites_fractional": [["Ga", 0.9782, 0.9851, 0.3941], ["In", 0.2779, 0.273, 0.3898], ["Ga", 0.0055, 0.5164, 0.3921], ["In", 0.2178, 0.7205, 0.3858], ["Ga", 0.5106, 0.0207, 0.3881], ["In", 0.7235, 0.2507, 0.3924], ["Ga", 0.4824, 0.4798, 0.3921], ["In", 0.7607, 0.7688, 0.3909], ["As", 0.117, 0.3786, 0.3534], ["As", 0.3837, 0.1284, 0.3491], ["As", 0.1047, 0.8766, 0.3513], ["As", 0.3835, 0.6222, 0.3521], ["As", 0.6107, 0.3798, 0.3494], ["As", 0.8856, 0.1364, 0.3566], ["As", 0.6098, 0.8736, 0.3514], ["As", 0.8804, 0.6286, 0.3517], ["Ga", 0.0031, 0.252, 0.3137], ["In", 0.2468, 0.9974, 0.3126], ["Ga", 0.9962, 0.751, 0.3118], ["In", 0.2492, 0.4986, 0.312], ["Ga", 0.5007, 0.2506, 0.311], ["In", 0.7525, 0.0039, 0.3145], ["Ga", 0.4984, 0.7484, 0.3119], ["In", 0.7503, 0.5014, 0.312], ["As", 0.1151, 0.125, 0.2728], ["As", 0.385, 0.375, 0.2728], ["As", 0.1151, 0.625, 0.2728], ["As", 0.385, 0.875, 0.2728], ["As", 0.6151, 0.125, 0.2728], ["As", 0.885, 0.375, 0.2728], ["As", 0.6151, 0.625, 0.2728], ["As", 0.885, 0.875, 0.2728], ["Ga", 0.0, 0.0, 0.2338], ["In", 0.25, 0.25, 0.2338], ["Ga", 0.0, 0.5, 0.2338], ["In", 0.25, 0.75, 0.2338], ["Ga", 0.5, 0.0, 0.2338], ["In", 0.75, 0.25, 0.2338], ["Ga", 0.5, 0.5, 0.2338], ["In", 0.75, 0.75, 0.2338], ["As", 0.1151, 0.375, 0.1949], ["As", 0.385, 0.125, 0.1949], ["As", 0.1151, 0.875, 0.1949], ["As", 0.385, 0.625, 0.1949], ["As", 0.6151, 0.375, 0.1949], ["As", 0.885, 0.125, 0.1949], ["As", 0.6151, 0.875, 0.1949], ["As", 0.885, 0.625, 0.1949], ["Ga", 0.0, 0.25, 0.1559], ["In", 0.25, 0.0, 0.1559], ["Ga", 0.0, 0.75, 0.1559], ["In", 0.25, 0.5, 0.1559], ["Ga", 0.5, 0.25, 0.1559], ["In", 0.75, 0.0, 0.1559], ["Ga", 0.5, 0.75, 0.1559], ["In", 0.75, 0.5, 0.1559], ["As", 0.1151, 0.125, 0.1169], ["As", 0.385, 0.375, 0.1169], ["As", 0.1151, 0.625, 0.1169], ["As", 0.385, 0.875, 0.1169], ["As", 0.6151, 0.125, 0.1169], ["As", 0.885, 0.375, 0.1169], ["As", 0.6151, 0.625, 0.1169], ["As", 0.885, 0.875, 0.1169], ["Ga", 0.0024, 0.9965, 0.0775], ["In", 0.2485, 0.2512, 0.0774], ["Ga", 0.001, 0.4992, 0.0778], ["In", 0.2531, 0.7473, 0.0763], ["Ga", 0.5013, 0.9988, 0.078], ["In", 0.7513, 0.2483, 0.0781], ["Ga", 0.5038, 0.4979, 0.078], ["In", 0.7598, 0.742, 0.0765], ["As", 0.1098, 0.374, 0.0381], ["As", 0.3869, 0.1275, 0.0389], ["As", 0.1118, 0.8702, 0.0358], ["As", 0.3934, 0.62, 0.0376], ["As", 0.6227, 0.3783, 0.0388], ["As", 0.8884, 0.1222, 0.0394], ["As", 0.6252, 0.8759, 0.0401], ["As", 0.8973, 0.618, 0.034], ["Ga", 0.9822, 0.2583, 0.9985], ["In", 0.2682, 0.9824, 0.0014], ["Ga", 0.0368, 0.7185, 0.9921], ["In", 0.2369, 0.5116, 0.0013], ["Ga", 0.5206, 0.2406, 0.0018], ["In", 0.7347, 0.0231, 0.0004], ["Ga", 0.4978, 0.7666, 0.0019], ["In", 0.7828, 0.4637, 0.9969], ["O", 0.7837, 0.9619, 0.9519], ["O", 0.7361, 0.6756, 0.6411], ["Sr", 0.2361, 0.5425, 0.7503], ["O", 0.2888, 0.1628, 0.7568], ["O", 0.4414, 0.3055, 0.5119], ["O", 0.6945, 0.3212, 0.4416], ["La", 0.2425, 0.8071, 0.677], ["La", 0.5284, 0.2568, 0.6452], ["Sr", 0.7718, 0.4837, 0.6492], ["O", 0.5409, 0.7222, 0.9573], ["O", 0.5551, 0.4643, 0.6614], ["O", 0.1713, 0.8934, 0.8291], ["O", 0.945, 0.2413, 0.4917], ["La", 0.6478, 0.034, 0.5395], ["Sr", 0.7549, 0.7412, 0.9554], ["O", 0.2727, 0.4428, 0.9527], ["Sr", 0.7915, 0.1424, 0.6117], ["La", 0.2528, 0.7209, 0.8376], ["O", 0.6192, 0.1374, 0.9811], ["La", 0.2034, 0.9992, 0.8805], ["O", 0.512, 0.9475, 0.7799], ["O", 0.4156, 0.9116, 0.8872], ["La", 0.7035, 0.3034, 0.8301], ["O", 0.0451, 0.6792, 0.8347], ["O", 0.9968, 0.9761, 0.8947], ["Sr", 0.028, 0.7767, 0.7742], ["O", 0.3518, 0.9117, 0.7166], ["O", 0.4757, 0.2865, 0.8287], ["Sr", 0.7087, 0.9701, 0.4477], ["O", 0.9953, 0.4635, 0.6484], ["Sr", 0.4931, 0.2109, 0.454], ["O", 0.6509, 0.1301, 0.4875], ["O", 0.585, 0.1142, 0.8957], ["Sr", 0.9968, 0.984, 0.958], ["Sr", 0.4579, 0.7473, 0.7649], ["O", 0.6176, 0.8835, 0.6541], ["La", 0.5809, 0.4911, 0.7209], ["O", 0.1764, 0.1516, 0.5567], ["La", 0.7608, 0.8373, 0.6138], ["O", 0.8053, 0.243, 0.8827], ["Sr", 0.2617, 0.2358, 0.9501], ["O", 0.6888, 0.7508, 0.4412], ["Sr", 0.6736, 0.7342, 0.5113], ["O", 0.1713, 0.8835, 0.5022], ["La", 0.7101, 0.9413, 0.7867], ["O", 0.1483, 0.9788, 0.6621], ["Sr", 0.0638, 0.794, 0.4529], ["O", 0.6918, 0.506, 0.5006], ["O", 0.819, 0.1508, 0.5475], ["Sr", 0.4634, 0.2691, 0.7648], ["La", 0.0314, 0.4813, 0.8258], ["O", 0.4728, 0.6788, 0.8251], ["O", 0.5829, 0.1423, 0.5928], ["O", 0.3102, 0.0805, 0.8336], ["O", 0.4616, 0.7256, 0.5001], ["O", 0.7868, 0.5579, 0.7097], ["Sr", 0.9527, 0.0352, 0.5051], ["O", 0.5548, 0.2005, 0.7101], ["Sr", 0.81, 0.5537, 0.7739], ["La", 0.5362, 0.9891, 0.7031], ["La", 0.9766, 0.2833, 0.665], ["O", 0.2429, 0.4875, 0.8459], ["La", 0.7602, 0.7606, 0.7067], ["O", 0.3992, 0.8766, 0.9874], ["O", 0.3576, 0.7909, 0.6298], ["O", 0.2158, 0.6052, 0.6895], ["La", 0.2655, 0.2704, 0.8373], ["O", 0.6318, 0.85, 0.568], ["Sr", 0.5011, 0.5114, 0.9427], ["Sr", 0.3356, 0.7795, 0.9334], ["Sr", 0.0205, 0.2693, 0.5533], ["O", 0.105, 0.3052, 0.805], ["La", 0.7414, 0.2074, 0.7317], ["La", 0.0962, 0.2076, 0.7526], ["Sr", 0.2511, 0.0048, 0.4485], ["O", 0.3611, 0.3066, 0.6149], ["O", 0.6674, 0.9284, 0.8472], ["O", 0.1714, 0.7524, 0.897], ["La", 0.456, 0.4983, 0.8463], ["O", 0.0389, 0.021, 0.4379], ["O", 0.5329, 0.5575, 0.4301], ["Sr", 0.4894, 0.4961, 0.4914], ["Sr", 0.2297, 0.4343, 0.6523], ["La", 0.5041, 0.0501, 0.845], ["Sr", 0.0301, 0.2524, 0.4361], ["Sr", 0.6562, 0.2755, 0.9268], ["Sr", 0.2725, 0.1129, 0.6899], ["O", 0.5664, 0.6902, 0.7138], ["La", 0.2714, 0.9716, 0.7771], ["O", 0.0928, 0.6276, 0.4125], ["O", 0.0623, 0.1854, 0.9647], ["O", 0.7116, 0.5223, 0.9518], ["O", 0.9888, 0.2058, 0.6107], ["Sr", 0.991, 0.2709, 0.9076], ["O", 0.4397, 0.0804, 0.6572], ["Sr", 0.5802, 0.7648, 0.8734], ["O", 0.0223, 0.5549, 0.7646], ["O", 0.8724, 0.3328, 0.9729], ["O", 0.8944, 0.9694, 0.6281], ["O", 0.23, 0.2005, 0.4359], ["Sr", 0.7809, 0.033, 0.8893], ["O", 0.3873, 0.6057, 0.8972], ["O", 0.8315, 0.4539, 0.8292], ["La", 0.1876, 0.5459, 0.9086], ["O", 0.4245, 0.4731, 0.7573], ["O", 0.2584, 0.8033, 0.4316], ["Sr", 0.0826, 0.0301, 0.6058], ["O", 0.4601, 0.9766, 0.4322], ["O", 0.1583, 0.2946, 0.6945], ["O", 0.786, 0.7188, 0.8938], ["O", 0.7152, 0.1433, 0.7936], ["Sr", 0.4762, 0.9529, 0.6102], ["O", 0.098, 0.0044, 0.7509], ["O", 0.0148, 0.471, 0.8917], ["O", 0.4667, 0.2946, 0.96], ["O", 0.1623, 0.6472, 0.9747], ["Sr", 0.9678, 0.9799, 0.6965], ["O", 0.7627, 0.2753, 0.6608], ["Sr", 0.0045, 0.5864, 0.6994], ["La", 0.7565, 0.2918, 0.4996], ["O", 0.2589, 0.0162, 0.9471], ["O", 0.7856, 0.9159, 0.5049], ["Sr", 0.5259, 0.679, 0.6497], ["O", 0.9327, 0.1842, 0.7183], ["O", 0.7297, 0.9867, 0.7245], ["O", 0.4068, 0.3634, 0.4129], ["O", 0.1906, 0.2104, 0.8899], ["O", 0.6267, 0.1103, 0.4046], ["Sr", 0.4896, 0.0186, 0.9417], ["La", 0.977, 0.7789, 0.8845], ["La", 0.3361, 0.8414, 0.529], ["O", 0.9633, 0.7761, 0.9543], ["O", 0.6017, 0.4424, 0.8828], ["O", 0.4206, 0.0028, 0.543], ["O", 0.2513, 0.7344, 0.7751], ["La", 0.3675, 0.206, 0.5588], ["O", 0.8746, 0.8844, 0.4121], ["O", 0.9254, 0.4328, 0.4228], ["Sr", 0.4683, 0.7579, 0.4353], ["Sr", 0.8001, 0.5122, 0.892], ["Sr", 0.7385, 0.5251, 0.439], ["O", 0.6798, 0.3749, 0.7647], ["O", 0.7928, 0.7639, 0.7689], ["O", 0.9619, 0.7806, 0.7072]]}, "definitions": "The barrier for holes is the channel's valence edge less the insulator's, and that for electrons is the insulator's conduction edge less the channel's. By our own rule, the glass's valence edge passes over one filled level for every 20 anions, which in oxides usually puts it 0.2 to 0.7 eV under the highest, and with nitrogen can put it further. Its conduction edge passes over up to as many empty levels that are spread over fewer than ten atoms.", "run_times": ["r²SCAN and HSE06 on the channel's crystal in our DFT code (8 atoms): 279 s on 16 vCPUs (AMD EPYC).", "melt, quench and vibrations of the glass with PET-MAD, 6 runs (99 atoms): 1,492 to 2,119 s each on 4 vCPUs (AMD EPYC).", "r²SCAN relaxation of the glass in our DFT code, 6 runs (99 atoms): 334 to 785 s each on 16 vCPUs (AMD EPYC, Intel Xeon).", "levels of the glass in our DFT code, once with HSE06 and twice with dielectric-dependent PBE0, 6 runs (99 atoms): 349 to 978 s each on 16 vCPUs (AMD EPYC, Intel Xeon).", "melt and quench of the insulator on the channel with PET-MAD, 10 runs (232 atoms): 476 to 1,099 s each on 16 vCPUs (AMD EPYC, Intel Xeon).", "r²SCAN relaxation of the stack in our DFT code, 10 runs (232 atoms): 401 to 931 s each on 16 vCPUs (AMD EPYC, Intel Xeon)."]}